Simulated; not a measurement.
{"formula": "ThRh2", "space_group": "P6_3/mmc", "property": "phonon-limited electrical resistivity", "method": {"name": "Harmonic phonons and their coupling to the electrons by linear response in r²SCAN, without spin–orbit coupling, and then the Boltzmann equation, whose result our own script scales to the converged plasma energy", "program": "dft", "known_error": "In our tests it gave 0.35 to 1.6 times the measured resistivities of 37 compounds, and typically 0.85 times."}, "notes": ["The mesh of phonons stands for a supercell 12 Å wide. The electrons' smearing of 0.4 eV, with which the phonons were calculated, can hide a weak charge-density wave. For the sums over the Fermi surface, the phonons and their coupling were interpolated onto a much denser mesh.", "The resistivity that is given without an axis is the inverse of the conductivity's mean over directions, the mean free path is a mean too, and the plasma energy a root mean square.", "The wire is a square one along the best of three directions at right angles, whose walls scatter every electron diffusely. Wires in other directions may differ: in our two tests on cubic metals, they gave up to 7% more in NiAl, and about twice as much in ReO₃.", "Spin–orbit coupling is left out, which may matter with Th.", "In our tests on 20 superconductors, λ in r²SCAN was typically 1.5 times the value inferred from experiment."], "caution": "Some of these results are doubtful; see the notes after them.", "structure": {"cell": {"a": 4.704, "c": 5.926}, "sites": [["Th", "2c", "1/3", "2/3", 0.25], ["Rh", "2a", 0, 0, 0], ["Rh", "2d", "1/3", "2/3", 0.75]], "relaxed_in": "r²SCAN", "starting_structure": "a measured one from the Crystallography Open Database"}, "values": {"resistivity_300K_microohm_cm": 50, "resistivity_by_axis_300K_microohm_cm": {"a": 43, "c": 74}, "resistivity_rise_300K_percent_per_K": 0.34, "resistivity_77K_microohm_cm": 11, "resistivity_of_8nm_wire_along_best_of_three_axes_300K_microohm_cm": 80, "current_weighted_mean_free_path_300K_nm": 11, "drude_lifetime_300K_fs": 16, "electronic_thermal_conductivity_by_wiedemann_franz_300K_W_per_m_K": 15, "plasma_energy_eV": 2.5, "plasma_energy_by_axis_eV": {"a": 2.7, "c": 1.9}, "root_mean_square_fermi_speed_1e6_m_per_s": 0.42, "states_of_both_spins_at_fermi_level_per_eV_per_atom": 0.25, "electron_phonon_coupling_lambda": 0.26, "transport_electron_phonon_coupling": 0.29, "phonon_energy_below_which_half_of_the_transport_coupling_lies_meV": 9.0, "phonon_energy_below_which_half_of_the_resistivity_at_77K_lies_meV": 8.5}, "ground_state": {"method": "r²SCAN", "program": "dft", "energy_above_hull_meV_per_atom": 16, "magnetic_order": "none"}, "notes_on_the_results": {"notes": ["In μΩ cm, the resistivity is 1207 times the transport coupling, λ_tr, over the square of the plasma energy in eV, times 0.99 for how fully 300 K excites the phonons, and times 0.89 for the rest: the current favours the states that scatter least, and the bands change within kT of the Fermi level. The rise with temperature and the value at 77 K are by Ziman's formula, which at 77 K lay 10 to 80% above the full Boltzmann equation in our tests.", "The mean free path isn't scaled to the converged plasma energy, and its convergence with the mesh for the Fermi surface wasn't checked. With an eighth of the points on the mesh for the Fermi surface, the resistivity comes out 2% lower, and changes by up to 3% along single directions, and the wire's differs by 1%. The full mesh's density of states is within 3% of the converged one. The phonons' own mesh wasn't refined. At q = (0.5, 0, 0) and q = (0.5, 0, 0.5) in the reciprocal axes of the cell that is given, where a distortion would double the primitive cell, the phonons are merely interpolated, so an instability there could be missed."]}, "run_times": {"this_property": ["r²SCAN single point, 2 runs (6 atoms): 7 s (100 k-points) and 16 s (1,089 k-points) on 4 vCPUs (Intel Xeon).", "r²SCAN relaxation (6 atoms, 448 k-points, 2 steps): 11 s on 4 vCPUs (Intel Xeon).", "r²SCAN DFPT electron–phonon coupling with its ground state, Boltzmann resistivity and Eliashberg equations (6 atoms, 486 k-points, 18-point q-mesh, 9,216-point fine k- and q-mesh): 10 min on 60 vCPUs (Intel Xeon).", "Together these used 10 vCPU-hours."]}}